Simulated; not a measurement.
{"formula": "Zr3FeAu", "space_group": "Fmmm", "property": "orbital make-up of the electronic states", "method": {"name": "r²SCAN, with Löwdin's projections of the states", "program": "our DFT code", "known_error": "In our tests on 61 crystals, our DFT code and VASP agreed within 0.05 eV on a centre and 1 point on a share nine times in ten, but another choice of orbitals often changes a share by 10 to 60% of itself, and typically moves a centre by 0.1 eV, or by 0.3 for an early metal's d and 0.7 for a metal's p."}, "notes": ["Our DFT code projects the states on free atoms' orbitals, made orthogonal by Löwdin's method, and our own script averages over energy, so counts and shares are approximate.", "A shell's centre is the mean energy of the middle 80% of its filled states, over all its element's atoms, and its marks are the means around their 10% and 90% points. Its count includes its share of the bonds, so a formally empty shell has one too.", "Energies are from the Fermi level, and states are counted down to −12 eV, or −17 for Zr 4d. A shell may have gaps between its marks, so its centre is a mean and needn't be a level. Weight in a distant band can pull a mark far out, and the centre too.", "Densities of states are of both spins, and are converged to about 5%, except beside narrow peaks and in dips. Those at the Fermi level are averaged over about 0.1 eV, so beside a steep edge they take in its tail.", "The rest of the states lies in shells that aren't named, such as most elements' outer s, or in no orbital, as between the atoms. Most metals' empty p shells aren't projected on, so their neighbours' counts and shares take in part of that weight.", "These states are calculated without spin–orbit coupling, which would split Au 5d.", "The remaining notes are on the crystal's structure and ground state.", "r²SCAN puts the magnetic metals Cr, Fe and Co too low in energy beside many of their compounds, so one that has been made can seem unstable, most of all where that element is among its competing phases."], "caution": "The crystal's structure or ground state is in some doubt; see the notes after the results.", "structure": {"cell": {"a": 5.778, "b": 9.156, "c": 14.964}, "sites": [["Zr", "8i", 0, 0, 0.1947], ["Zr", "16m", 0, 0.1744, 0.3807], ["Fe", "8f", 0.25, 0.25, 0.25], ["Au", "8g", 0.2247, 0, 0]], "relaxed_in": "r²SCAN", "starting_structure": "a calculated one from the Alexandria database"}, "values": {"filled_shells": {"Zr 4d": {"electrons_per_atom": 3.1, "centre_eV": -1.82, "lower_mark_eV": -4.4, "upper_mark_eV": -0.3}, "Fe 3d": {"electrons_per_atom": 6.9, "centre_eV": -1.94, "lower_mark_eV": -2.9, "upper_mark_eV": -0.9}, "Au 5d": {"electrons_per_atom": 9.5, "centre_eV": -5.19, "lower_mark_eV": -6.1, "upper_mark_eV": -3.8}}, "states_at_the_fermi_level_per_eV_per_atom": 0.89, "mean_states_per_eV_per_atom_in_ranges_from_the_fermi_level": {"−1.5 to 0 eV": 0.95, "−0.3 to 0 eV": 0.81, "0 to 0.3 eV": 0.87, "0 to 1.5 eV": 0.99}, "shares_at_the_fermi_level_percent": {"Zr 4d": 69, "Fe 3d": 12, "Au 5d": 3, "the rest": 16}, "states_at_the_fermi_level_per_eV_per_atom_of_its_element": {"Zr 4d": 1.02, "Fe 3d": 0.53, "Au 5d": 0.13}}, "ground_state": {"method": "r²SCAN", "program": "our DFT code", "energy_above_hull_meV_per_atom": 162, "magnetic_order": "antiferromagnetic", "kind_of_order_is_decided_in_this_method": false}, "notes_on_the_results": {"notes": ["Within 1.5 eV of the Fermi level the density of states, per eV and atom and averaged over about 0.1 eV, is highest (1.32) at +1.00 eV. Within 1.5 eV of the Fermi level it is lowest (0.70) at +0.40 eV.", "The remaining notes are on the crystal's structure and ground state.", "The magnetic order is undecided, since the lowest states are too close to rank with confidence. DFT often gives a metal weak moments that the real one lacks, so this one's may not be real."]}, "run_times": {"this_property": ["Our DFT code, r²SCAN single point with density of states (20 atoms, 147 k-points, 980-point k-mesh for the density of states, spin-polarised): 94 s on 16 vCPUs (AMD EPYC)."]}}